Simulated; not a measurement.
{"formula": "CsBiGeS4", "space_group": "P2_1/c", "property": "the gap in a hybrid made for molecules, with unscreened exchange at long range", "method": {"name": "a long-range corrected hybrid, starting from the crystal as relaxed in r²SCAN+rVV10", "program": "dft", "settings": {"hybrid": "LC-wPBE"}, "run_in": "LC-ωPBE", "as_run": ["The DFT code calculated the crystal as relaxed in r²SCAN+rVV10, with no atom moved, in LC-ωPBE, which has no exact exchange at short range and 100% at long range, on PBE."], "in_general": "CAM-B3LYP (Yanai et al., 2004) and LC-ωPBE (Vydrov and Scuseria, 2006) lack a crystal's screening. Spin–orbit coupling and zero-point motion are left out. Allowing for those, in our tests CAM-B3LYP's gaps were 1 to 3 eV too wide in semiconductors and main-group oxides, and LC-ωPBE's 4 to 5, reaching 5 and 7 with partly filled d shells. CAM-B3LYP was within about 1 eV in alkali halides and alkaline-earth fluorides. The DFT code gives the levels and the moments. Our own scripts find the band edges, taking levels between the k-mesh's points from a like hybrid of shorter range.", "caveats": ["Spin–orbit coupling, which is left out, may narrow this gap. In our tests on 266 insulators with bismuth, pooled over methods from PBE and r²SCAN to hybrids and G₀W₀, it took 0.45 eV off the gap in the median, and up to 1.7."]}, "notes": ["The DFT code calculated the crystal as relaxed in r²SCAN+rVV10, with no atom moved, in LC-ωPBE, which has no exact exchange at short range and 100% at long range, on PBE."], "structure": {"cell": {"a": 6.543, "b": 6.847, "c": 18.995, "beta": 111.41}, "sites": [["Cs", "4e", 0.2103, 0.2523, 0.4667], ["Bi", "4e", 0.3166, 0.7054, 0.2766], ["Ge", "4e", 0.1228, 0.2267, 0.6621], ["S", "4e", 0.1471, 0.1689, 0.7806], ["S", "4e", 0.2267, 0.7547, 0.4096], ["S", "4e", 0.3127, 0.5157, 0.1402], ["S", "4e", 0.3007, 0.008, 0.1496]], "relaxed_in": "r²SCAN+rVV10", "starting_structure": "a measured one from the Crystallography Open Database"}, "values": {"band_gap_by_LC-ωPBE_in_eV": 7.0}, "notes_on_the_results": {"notes": ["Band gap (LC-ωPBE): 7.00 eV, indirect, from a point near k = (0.21, 0.17, 0.25) to the zone-boundary point k = (0.5, 0, −1). The least direct gap is 7.27 eV, at the zone-boundary point k = (0.5, 0, −1). Spin–orbit coupling, which is left out, may narrow this gap. In our tests on 266 insulators with bismuth, pooled over methods from PBE and r²SCAN to hybrids and G₀W₀, it took 0.45 eV off the gap in the median, and up to 1.7. r²SCAN+rVV10's own gap is 2.11 eV, and its least direct gap is 2.24 eV. Here k is in the reciprocal axes of the conventional cell."]}, "run_times": {"this_calculation": ["LC-ωPBE single point (28 atoms, 12 k-points): 3.1 min on 32 vCPUs (Intel Xeon).", "The DFT code, double-range-separated hybrid single point with band energies (28 atoms, 12 k-points, bands at 7 k-points): 3.2 min on 32 vCPUs (AMD EPYC).", "Together these used 3.4 vCPU-hours."]}}